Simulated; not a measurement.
{"formula": "PbFe2(AsO4)2(OH)2", "space_group": "C2/m", "property": "infrared spectrum", "method": {"name": "r²SCAN+U (U = 2.5 eV on Fe), from the harmonic vibrations at Γ and the Born charges, with those charges from Berry phases, and with the electronic permittivity in HSE06", "program": "dft", "known_error": "In our tests of r²SCAN on 200 measured infrared and Raman lines of 41 crystals, half of the frequencies were within 1.6% and nine in ten within 7%, soft ones worst, but no intensity was compared with a measurement; none of those tests was on a magnet."}, "notes": ["In our tests HSE06's electronic permittivity was 5% below the measured one in MnO, and 7 to 25% below PBEsol+U's in four oxides.", "By symmetry, the optical modes are 13Ag + 8Bg, seen in Raman spectra alone; and 11Au + 16Bu, seen in infrared spectra alone.", "Only a few kinds of bond are examined in naming a mode's motion, so it may also stretch others.", "The lines are at their harmonic, transverse frequencies. Stability away from Γ wasn't calculated. Intensities are areas, averaged over directions and for a mole of the formula as it's written. A relative one has the largest as 100, and is null where symmetry forbids the line. Brackets give the direction of the field that is absorbed. Only the main shares of the kinetic energy are given.", "Harmonic stretches of bonds to H lie several per cent above the real ones.", "The values leave out spin–orbit coupling.", "The remaining notes are on the crystal's structure and ground state.", "In our tests on oxides, the gap in r²SCAN with a U missed measured ones by 0.5 eV on average, and was about as often too wide as too narrow.", "r²SCAN+U can choose the wrong magnetic order, or give one to a crystal that really has none."], "structure": {"cell": {"a": 9.109, "b": 6.23, "c": 7.624, "beta": 114.01}, "sites": [["Pb", "2a", 0, 0, 0], ["Fe", "4f", 0.25, 0.25, 0.5], ["H", "4i", 0.2156, 0, 0.7383], ["As", "4i", 0.4194, 0, 0.2155], ["O", "4i", 0.1776, 0, 0.5983], ["O", "4i", 0.283, 0, 0.991], ["O", "4i", 0.3121, 0, 0.3591], ["O", "8j", 0.0353, 0.2761, 0.269]], "relaxed_in": "r²SCAN+U (U = 2.5 eV on Fe)", "starting_structure": "a measured one from the Crystallography Open Database"}, "values": {"infrared_active_lines": 27, "strongest_line_cm-1": 3438, "its_intensity_km_per_mol": 4055, "total_intensity_km_per_mol": 15485, "highest_polar_longitudinal_frequency_cm-1": 3477, "lines": [{"frequency_cm-1": 55, "symmetry": "Au (∥ b)", "relative_intensity": 2, "raman_active": false, "kinetic_energy": "Pb 46%, O 38%"}, {"frequency_cm-1": 55, "symmetry": "Bu (⊥ b)", "relative_intensity": 3, "raman_active": false, "kinetic_energy": "Pb 66%"}, {"frequency_cm-1": 76, "symmetry": "Bu (⊥ b)", "relative_intensity": 4, "raman_active": false, "kinetic_energy": "Pb 65%, O 18%"}, {"frequency_cm-1": 99, "symmetry": "Au (∥ b)", "relative_intensity": 0, "raman_active": false, "kinetic_energy": "O 46%, Fe 36%, Pb 18%"}, {"frequency_cm-1": 110, "symmetry": "Au (∥ b)", "relative_intensity": 0, "raman_active": false, "kinetic_energy": "Fe 62%, O 30%"}, {"frequency_cm-1": 143, "symmetry": "Ag", "relative_intensity": null, "raman_active": true, "kinetic_energy": "O 73%, As 27%", "motion": "shifts AsO₄ groups"}, {"frequency_cm-1": 148, "symmetry": "Bg", "relative_intensity": null, "raman_active": true, "kinetic_energy": "As 57%, O 43%", "motion": "shifts AsO₄ groups"}, {"frequency_cm-1": 163, "symmetry": "Ag", "relative_intensity": null, "raman_active": true, "kinetic_energy": "As 55%, O 45%", "motion": "shifts AsO₄ groups"}, {"frequency_cm-1": 170, "symmetry": "Au (∥ b)", "relative_intensity": 0, "raman_active": false, "kinetic_energy": "Fe 66%, O 26%"}, {"frequency_cm-1": 180, "symmetry": "Bu (⊥ b)", "relative_intensity": 6, "raman_active": false, "kinetic_energy": "O 84%", "motion": "turns AsO₄ groups"}, {"frequency_cm-1": 201, "symmetry": "Ag", "relative_intensity": null, "raman_active": true, "kinetic_energy": "O 67%, As 33%"}, {"frequency_cm-1": 214, "symmetry": "Au (∥ b)", "relative_intensity": 12, "raman_active": false, "kinetic_energy": "Fe 58%, O 37%"}, {"frequency_cm-1": 224, "symmetry": "Au (∥ b)", "relative_intensity": 2, "raman_active": false, "kinetic_energy": "O 71%, Fe 17%", "motion": "turns AsO₄ groups"}, {"frequency_cm-1": 227, "symmetry": "Bu (⊥ b)", "relative_intensity": 5, "raman_active": false, "kinetic_energy": "O 69%, Fe 18%"}, {"frequency_cm-1": 228, "symmetry": "Bg", "relative_intensity": null, "raman_active": true, "kinetic_energy": "O 100%", "motion": "turns AsO₄ groups"}, {"frequency_cm-1": 233, "symmetry": "Bu (⊥ b)", "relative_intensity": 7, "raman_active": false, "kinetic_energy": "O 48%, Fe 40%"}, {"frequency_cm-1": 252, "symmetry": "Bu (⊥ b)", "relative_intensity": 23, "raman_active": false, "kinetic_energy": "Fe 46%, O 46%"}, {"frequency_cm-1": 257, "symmetry": "Bg", "relative_intensity": null, "raman_active": true, "kinetic_energy": "O 91%", "motion": "turns AsO₄ groups"}, {"frequency_cm-1": 276, "symmetry": "Ag", "relative_intensity": null, "raman_active": true, "kinetic_energy": "O 84%", "motion": "shifts OH groups"}, {"frequency_cm-1": 294, "symmetry": "Bu (⊥ b)", "relative_intensity": 4, "raman_active": false, "kinetic_energy": "Fe 64%, O 25%"}, {"frequency_cm-1": 315, "symmetry": "Bu (⊥ b)", "relative_intensity": 9, "raman_active": false, "kinetic_energy": "O 78%, As 19%", "motion": "bends AsO₄ groups"}, {"frequency_cm-1": 342, "symmetry": "Ag", "relative_intensity": null, "raman_active": true, "kinetic_energy": "O 91%", "motion": "bends AsO₄ groups"}, {"frequency_cm-1": 378, "symmetry": "Bu (⊥ b)", "relative_intensity": 4, "raman_active": false, "kinetic_energy": "O 42%, As 31%, Fe 26%", "motion": "bends AsO₄ groups"}, {"frequency_cm-1": 379, "symmetry": "Bg", "relative_intensity": null, "raman_active": true, "kinetic_energy": "O 100%", "motion": "bends AsO₄ groups"}, {"frequency_cm-1": 381, "symmetry": "Ag", "relative_intensity": null, "raman_active": true, "kinetic_energy": "O 71%, As 28%", "motion": "bends AsO₄ groups"}, {"frequency_cm-1": 399, "symmetry": "Au (∥ b)", "relative_intensity": 0, "raman_active": false, "kinetic_energy": "O 93%", "motion": "bends AsO₄ groups"}, {"frequency_cm-1": 412, "symmetry": "Bg", "relative_intensity": null, "raman_active": true, "kinetic_energy": "O 89%", "motion": "bends AsO₄ groups"}, {"frequency_cm-1": 429, "symmetry": "Bu (⊥ b)", "relative_intensity": 23, "raman_active": false, "kinetic_energy": "O 86%", "motion": "bends AsO₄ groups"}, {"frequency_cm-1": 438, "symmetry": "Au (∥ b)", "relative_intensity": 41, "raman_active": false, "kinetic_energy": "O 67%, Fe 18%", "motion": "stretches Fe–O"}, {"frequency_cm-1": 459, "symmetry": "Ag", "relative_intensity": null, "raman_active": true, "kinetic_energy": "O 91%", "motion": "shifts OH groups"}, {"frequency_cm-1": 476, "symmetry": "Au (∥ b)", "relative_intensity": 3, "raman_active": false, "kinetic_energy": "O 80%", "motion": "shifts OH groups"}, {"frequency_cm-1": 487, "symmetry": "Ag", "relative_intensity": null, "raman_active": true, "kinetic_energy": "O 96%", "motion": "bends AsO₄ groups"}, {"frequency_cm-1": 513, "symmetry": "Bg", "relative_intensity": null, "raman_active": true, "kinetic_energy": "O 91%", "motion": "shifts OH groups"}, {"frequency_cm-1": 533, "symmetry": "Bu (⊥ b)", "relative_intensity": 8, "raman_active": false, "kinetic_energy": "O 61%, Fe 34%", "motion": "shifts OH groups"}, {"frequency_cm-1": 695, "symmetry": "Bu (⊥ b)", "relative_intensity": 20, "raman_active": false, "kinetic_energy": "O 62%, H 25%", "motion": "stretches As–O antisymmetrically"}, {"frequency_cm-1": 697, "symmetry": "Ag", "relative_intensity": null, "raman_active": true, "kinetic_energy": "H 48%, O 46%"}, {"frequency_cm-1": 732, "symmetry": "Bu (⊥ b)", "relative_intensity": 31, "raman_active": false, "kinetic_energy": "H 61%, O 35%", "motion": "turns OH groups"}, {"frequency_cm-1": 751, "symmetry": "Ag", "relative_intensity": null, "raman_active": true, "kinetic_energy": "O 52%, H 40%"}, {"frequency_cm-1": 764, "symmetry": "Au (∥ b)", "relative_intensity": 32, "raman_active": false, "kinetic_energy": "O 81%, As 19%", "motion": "stretches As–O antisymmetrically"}, {"frequency_cm-1": 793, "symmetry": "Bg", "relative_intensity": null, "raman_active": true, "kinetic_energy": "O 82%, As 18%", "motion": "stretches As–O antisymmetrically"}, {"frequency_cm-1": 794, "symmetry": "Bu (⊥ b)", "relative_intensity": 20, "raman_active": false, "kinetic_energy": "O 91%", "motion": "stretches As–O"}, {"frequency_cm-1": 815, "symmetry": "Ag", "relative_intensity": null, "raman_active": true, "kinetic_energy": "O 96%", "motion": "stretches As–O"}, {"frequency_cm-1": 879, "symmetry": "Bu (⊥ b)", "relative_intensity": 16, "raman_active": false, "kinetic_energy": "O 85%", "motion": "stretches As–O"}, {"frequency_cm-1": 881, "symmetry": "Ag", "relative_intensity": null, "raman_active": true, "kinetic_energy": "O 82%, As 18%", "motion": "stretches As–O antisymmetrically"}, {"frequency_cm-1": 1007, "symmetry": "Au (∥ b)", "relative_intensity": 8, "raman_active": false, "kinetic_energy": "H 94%", "motion": "turns OH groups"}, {"frequency_cm-1": 1009, "symmetry": "Bg", "relative_intensity": null, "raman_active": true, "kinetic_energy": "H 95%", "motion": "turns OH groups"}, {"frequency_cm-1": 3438, "symmetry": "Bu (⊥ b)", "relative_intensity": 100, "raman_active": false, "kinetic_energy": "H 94%", "motion": "stretches O–H"}, {"frequency_cm-1": 3450, "symmetry": "Ag", "relative_intensity": null, "raman_active": true, "kinetic_energy": "H 94%", "motion": "stretches O–H"}]}, "ground_state": {"method": "r²SCAN+U", "program": "dft", "energy_above_hull_meV_per_atom": 6, "magnetic_order": "antiferromagnetic"}, "notes_on_the_results": {"notes": ["The Born charges, as means over directions and each element's atoms, are 3.47 for Pb, 3.78 for Fe, 0.68 for H, 3.86 for As and −2.01 for O. A line's dipole needn't follow from the mean Born charges, since their principal values run from 2.92 to 4.70 for Fe, from 0.26 to 1.39 for H and from −3.13 to −1.03 for O."]}, "run_times": {"this_property": ["r²SCAN+U finite-difference Γ-point phonons with their ground state (34 atoms, 36 k-points, spin-polarised): 7.0 min on 16 vCPUs (AMD EPYC).", "r²SCAN+U single point with Berry-phase polarisation, 32 runs (34 atoms, 80 k-points, spin-polarised): 28 s to 1.9 min each on 16 vCPUs, summing to 42 min.", "HSE06 single point (34 atoms, 18 k-points, spin-polarised): 2.2 min on 16 vCPUs (Intel Xeon).", "HSE06 DFPT permittivity and Born charges with their ground state (34 atoms, 18 k-points, further k-points of its own for the field's response, spin-polarised): 9.8 min on 32 vCPUs (Intel Xeon).", "Together these used 19 vCPU-hours."]}}